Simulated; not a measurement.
{"material": "amorphous Al₀.₇Nb₀.₃O₁.₈ on monolayer WS₂", "family": "amorphous insulators on monolayer channels", "design": {"channel": "WS2", "host": "Al", "guest": "Nb", "share": 0.3, "nitrogen": 0}, "what": "band alignment of amorphous Al₀.₇Nb₀.₃O₁.₈ and monolayer WS₂, as the mean of 11 stacks", "method": "A stack is periodic, with one perfect trigonal prismatic sheet of 12 formula units between the two faces of a film of the insulator. The film was melted and quenched alone by the learned potential PET-MAD, with every mass set to 25 u, and four hydrogens on each face, which extra anions balance (two H₂O in an oxide). Restraints kept it within 21 Å, the anions apart, and each hydrogen on an anion near its face. That potential, with D3's dispersion, laid the sheet on the film and set the stack's height. Then r²SCAN+rVV10 relaxed its atoms for up to about eight steps at Γ, and r²SCAN at one other k-point lined up the sheet and the film's middle by the potentials at their atoms. The insulator's edges are medians over 6 cells of the glass alone, which PET-MAD quenched and r²SCAN relaxed. They are from PBE0 with 1/ε∞ of exact exchange, in one snapshot of PET-MAD's zero-point and 300 K vibrations. The sheet is cut from the 2H crystal, as r²SCAN+rVV10 relaxes that. Its edges are the free sheet's in HSE06, each moved as spin–orbit coupling moves r²SCAN's. The code is our DFT code, but for the crystal, the spin–orbit shifts and the glass's ε∞, which are VASP's. VASP is version 6.6.1, in our patched build r9 for the channel, and our patched build r10 for the permittivity. Stacks and cells of the glass are tested by their structures, with limits of our own, and those that fail are left out of the means. A stack fails if its film flew apart in the melt, if its film is polarised, if it holds a molecule of N₂, or if it partly crystallised. A cell of the glass fails for either of the last two reasons, and also counts as partly crystallised if neighbouring cations' bond-order vectors q₆ overlap by over 0.5 on average. One with a bond between two anions is also run in r²SCAN on 2×2×2 k-points, and fails unless it has a gap of at least 0.5 eV there. Any that fail several tests are counted under only one. The method's own check against measurements was made without these tests. A film counts as polarised if its ions' formal charges, such as −2 for O, add up to a dipole of over 15 e Å, or if its potential varies by over 1 eV with depth. That potential is r²SCAN's at the atoms, less the bulk glass's, averaged over each of six layers 3 Å deep, and without the part that the two surfaces share in the median of this design's films. In 2 of the 6 cells of the glass that count, the conduction edge passes over a different number of empty levels in the snapshot than at rest, so its shift with the vibrations is partly a change of level. PET-MAD gives forces in two ways, as the gradient of its energy and by a quicker direct prediction, which needn't agree with it. The glass alone was quenched with the gradient. The stacks, and the glasses in the method's own check against measurements, were quenched with the direct forces. The optical permittivity is from r²SCAN in VASP.", "check_against_measurements": {"summary": "This method failed its check, against 20 barriers for holes by photoemission on MoS₂ and WS₂ of one or more layers. A change of insulator was 1.31 eV off (root mean square), where 0.5 was allowed and predicting no change gives 1.28. The values were 1.0 eV off, and the worst, one each of TiO₂ and ZnO, 2.5 eV. Three changes of channel on silica were 0.95 eV off, against 0.57. Six conduction edges by internal photoemission were from 0.4 eV too low to 1.4 eV too high. These figures are from before hydrogen was tethered to the anions in the melt. The channel's gap, which the barrier for electrons subtracts, is unchecked, as are the density, the permittivity and the bonds.", "properties": {}}, "caveats": ["A stack has a gap if r²SCAN gives it over 0.3 eV at its one k-point. The others are averaged in, and the mean is unsound if they are the majority.", "By our own rule, a cell is partly crystallised if its cations' strongest Bragg peak is over half a perfect crystal's. Glassy ones have 0.15 to 0.4 of it, and some lie between.", "The hybrid's gaps of these glasses can miss those of real films by about 2 eV either way. Silica's is 9.9 eV against a measured 8.9 (Afanas'ev and Stesmans, 2000).", "The quick quench leaves defects in some films, such as molecules of water, or silicon with under four anions."], "caution": "Some of these results are doubtful; see the notes after them.", "against_photoemission": "This very pair wasn't compared. In the check's Al₂O₃ on monolayer WS₂, the barrier for holes is 0.32 eV above one group's measured value. This design may miss by another amount.", "percent_of_stacks_with_a_gap": 100.0, "channel_gap_ev": 2.09, "values": {"electron_barrier_ev": 0.901, "hole_barrier_ev": 3.263, "insulator_gap_ev": 6.253, "density_g_cm3": 3.362, "optical_permittivity": 3.11}, "standard_errors_of_sampling": {"electron_barrier_ev": 0.186, "hole_barrier_ev": 0.206, "insulator_gap_ev": 0.155, "density_g_cm3": 0.048, "optical_permittivity": 0.049}, "standard_deviation_between_stacks_ev": 0.584, "with_the_glass_edges_from": {"r2scan": {"electron_barrier_ev": 0.153, "hole_barrier_ev": 1.785}, "hse06": {"electron_barrier_ev": 0.427, "hole_barrier_ev": 2.593}, "dielectric_dependent_pbe0_at_rest": {"electron_barrier_ev": 1.041, "hole_barrier_ev": 3.431}}, "tests_of_the_structures": {"stacks": {"calculated": 16, "passed": 11, "polarised": 5}, "cells_of_the_glass": {"calculated": 6, "passed": 6}}, "estimate_for_four_sheets": {"how": "No such stack was calculated. Four free sheets' edges are placed by the potentials at their outermost sheet's atoms, in the monolayer's line-up. They are from a 6×6 k-mesh, which can widen the gap by about 0.1 eV.", "electron_barrier_ev": 0.936, "hole_barrier_ev": 3.644, "channel_gap_ev": 1.674}, "definitions": "The barrier for holes is the channel's valence edge less the insulator's, and that for electrons is the insulator's conduction edge less the channel's. By our own rule, the glass's valence edge passes over one filled level for every 20 anions, which in oxides usually puts it 0.2 to 0.7 eV under the highest, and with nitrogen can put it further. Its conduction edge passes over up to as many empty levels that are spread over fewer than ten atoms.", "notes_on_the_results": {"caveats": ["The barriers rest on the dipoles of the film's faces, which the potential and the assumed amount of hydrogen set, and the standard errors leave that out. The potential feels no long-range field, and nothing keeps a film unpolarised. So a stack's barriers are for the film's middle, between faces whose own can differ by up to 1 eV in the stacks that count. An insulator that is grown on a sheet may meet it quite differently, and its screening of the sheet's gap isn't included."]}, "run_times": ["r²SCAN and HSE06 on the channel in our DFT code, 2 runs (3 to 12 atoms): 22 to 28 s each on 16 vCPUs (AMD EPYC, Intel Xeon).", "melt and quench of the film with PET-MAD, 16 runs (135 atoms): 810 to 2,739 s each on 4 vCPUs (AMD EPYC, Intel Xeon).", "relaxation of the sheet on the film with PET-MAD and D3, 16 runs (171 atoms): 274 to 690 s each on 4 vCPUs (AMD EPYC, Intel Xeon).", "r²SCAN+rVV10 relaxation of the stack in our DFT code, 16 runs (171 atoms): 51 to 318 s each on 16 vCPUs (AMD EPYC, Intel Xeon).", "melt, quench and vibrations of the glass with PET-MAD, on its energy's gradient, 6 runs (112 atoms): 5,863 to 6,122 s each on 4 vCPUs (AMD EPYC).", "r²SCAN relaxation of the glass in our DFT code, 6 runs (112 atoms): 132 to 457 s each on 16 vCPUs (AMD EPYC).", "levels of the glass in our DFT code, once with HSE06 and twice with dielectric-dependent PBE0, 6 runs (112 atoms): 163 to 801 s each on 16 vCPUs (AMD EPYC, Intel Xeon)."]}